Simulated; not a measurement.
{"formula": "CrNiSb2", "space_group": "P-3m1", "property": "Bader charges", "method": {"name": "r²SCAN, with Bader's analysis of the density", "program": "our DFT code", "known_error": "In our tests on over 100 crystals, our DFT code's and VASP's mean charges of an element differed by 0.01 e in the median, and by about 0.3 e at most, in perchlorates, where our DFT code's match a calculation with all the electrons."}, "notes": ["A Bader charge is not an oxidation state: in a salt it's usually smaller, and in an alloy it also counts how the atoms share the space.", "Our own script averages the atoms' charges, and gives any maximum of the density on a bond between two like atoms of a non-metal or metalloid to those atoms.", "Electrons between the atoms, as in an electride, count as an atom's unless the density has a maximum there.", "The values leave out spin–orbit coupling.", "The remaining notes are on the crystal's structure and ground state.", "r²SCAN puts the magnetic metals Cr, Fe and Co too low in energy beside many of their compounds, so one that has been made can seem unstable, most of all where that element is among its competing phases.", "r²SCAN can give a metal moments that are too large, or that the real one lacks, and can choose the wrong order."], "values": {"mean_charges_e": {"Cr": 0.73, "Ni": -0.28, "Sb": -0.22}, "mean_basin_volumes_Å3": {"Cr": 13.1, "Ni": 13.4, "Sb": 25.2}}, "structure": {"cell": {"a": 4.026, "c": 5.478}, "sites": [["Cr", "1a", 0, 0, 0], ["Ni", "1b", 0, 0, 0.5], ["Sb", "2d", "1/3", "2/3", 0.2815]], "relaxed_in": "r²SCAN", "starting_structure": "a calculated one from the Alexandria database"}, "ground_state": {"method": "r²SCAN", "program": "our DFT code", "energy_above_hull_meV_per_atom": 44, "magnetic_order": "antiferromagnetic"}, "run_times": {"this_property": ["Our DFT code, r²SCAN single point with Bader charges (8 atoms, 1,734 k-points, spin-polarised): 56 s on 16 vCPUs (Intel Xeon)."]}}